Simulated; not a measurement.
{"formula": "PbSe", "space_group": "Fm-3m", "property": "point defect", "of": {"defect": "O on Se's site"}, "method": {"name": "HSE06 supercell at one k-point, with the atoms relaxed from where r²SCAN+rVV10 left them after a search in PBEsol, and corrected for its size, with r²SCAN+rVV10's changes of energy in a larger supercell of 128 atoms", "program": "VASP 6.6.1, with our DFT code for the band gap and the permittivities, and pydefect 0.10.1 for the correction", "known_error": "This sort of defect wasn't checked systematically, but donors' levels deeper than 0.1 eV were 0.3 eV from measured ones on average, and anion vacancies' 0.5 eV; those tests had no larger supercell and no relaxation in the hybrid."}, "notes": ["Charges from +2 to −2 were calculated, in a supercell of 54 atoms whose images lie 13.0 Å apart. There, at one mean-value k-point, away from Γ, VASP relaxed 14 defect structures with PBEsol, and then, with r²SCAN+rVV10, the best at each charge that the defect held. A relaxation stops, often at its first step in the second functional, once it is predicted to gain under 4 meV more in the first or 8 meV in the second, and that gain is counted. One that runs out of steps may have up to 50 meV left. The size correction (after Kumagai and Oba) uses a static permittivity of over 200.", "An electron that might trap itself beside it wasn't sought. Only the nearest neighbours are listed, so longer bonds may be left out.", "The remaining notes are on the crystal's structure and ground state.", "Without spin–orbit coupling, the gap in r²SCAN+rVV10 of a compound of Pb, Bi or Po can be far wider than the real one, as it is in PbTe and Bi₂Te₃.", "With spin–orbit coupling a gap in r²SCAN+rVV10 is usually too narrow, so it needn't be nearer the real one than the gap without."], "values": {"host_band_gap_eV": 0.72, "stable_charges": [0], "transition_levels": []}, "structure": {"cell": {"a": 6.14}, "sites": [["Pb", "4a", 0, 0, 0], ["Se", "4b", 0.5, 0.5, 0.5]], "relaxed_in": "r²SCAN+rVV10", "starting_structure": "a measured one from the Crystallography Open Database"}, "ground_state": {"method": "r²SCAN+rVV10", "program": "our DFT code", "energy_above_hull_meV_per_atom": 0, "magnetic_order": "none"}, "notes_on_the_results": {"notes": ["VASP then relaxed the perfect cell and two of the defect's structures in HSE06, on the same lattice but without dispersion forces. The perfect cell's atoms hardly moved. The valence-band top is the perfect cell's highest level, moved by r²SCAN's step from its k-point to the true top, and the gap of 0.7 eV is HSE06's by our DFT code. Spin–orbit coupling is left out, and may narrow that gap by up to about 1 eV.", "With r²SCAN+rVV10, VASP also relaxed the states that are stable or nearly so in a larger supercell, of 128 atoms whose images lie 17.4 Å apart, and corrected them likewise. That changed their energies by +0.04 eV at 0. HSE06 wasn't run in that cell, and its energies at those charges are given the same changes.", "The defect is neutral at every Fermi level, with no level found in the gap. No positive state was found to be stable in the gap. No negative state was found to be stable in the gap.", "Counting from the valence-band top, the study from r²SCAN+rVV10's energies, in the same gap, has no level in the gap.", "At a charge of 0, it has 3 Pb at 2.31 Å, where Se had 6 Pb at 3.07 Å, and lies 0.9 Å off the site.", "The defect's own relaxation in HSE06 gained 0.04 eV at +2 and 0.02 eV at 0.", "The remaining notes are on the crystal's structure and ground state.", "An estimate puts this formula's other structure higher. It rests on a stored DFT result in our DFT code's r²SCAN+rVV10."]}, "run_times": {"this_property": ["Our DFT code, r²SCAN single point, 2 runs (2 atoms): 3 s (6×6×6 k-mesh) and 5 s (9×9×9 k-mesh) on 4 vCPUs.", "Our DFT code, r²SCAN single point with band energies, 3 runs (2 atoms, 7×7×7 k-mesh): from 3 s (bands at 3 k-points) to 5 s (bands at 4 k-points) on 4 vCPUs, summing to 13 s.", "Our DFT code, HSE06 single point (2 atoms, 6×6×6 k-mesh): 5 s on 16 vCPUs (AMD EPYC).", "Our DFT code, r²SCAN DFPT Γ-point phonons, permittivity and Born charges with their ground state (2 atoms, 9×9×9 k-mesh, 9×9×9 k-mesh for the density and further k-points of its own for the field's response): 30 s on 4 vCPUs (Intel Xeon).", "Our DFT code, r²SCAN DFPT Γ-point phonons with their ground state (2 atoms, 14×14×14 k-mesh): 6 s on 16 vCPUs (AMD EPYC).", "pydefect, finite-size charge corrections, 14 runs: 2 s each on 4 vCPUs, summing to 28 s.", "Its runs, timed or not, include those on the perfect crystal, and the semilocal search for the defect's structures."]}}